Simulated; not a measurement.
{"formula": "Ba2MgC6O6N6", "space_group": "R-3", "property": "point defect", "of": {"defect": "F on O's site"}, "method": {"name": "HSE06 supercell at one k-point, with the atoms held where r²SCAN left them after a search in PBEsol, and corrected for its size", "program": "VASP 6.6.1, with our DFT code for the band gap and the permittivities, and pydefect 0.10.1 for the correction"}, "notes": ["Charges from +1 to −1 were calculated, in a supercell of 84 atoms whose images lie 9.9 Å apart. There, at one mean-value k-point, away from Γ, VASP relaxed eleven defect structures with PBEsol, and then, with r²SCAN, the best at each charge that the defect held. A relaxation stops, often at its first step in the second functional, once it is predicted to gain under 4 meV more in the first or 8 meV in the second, and that gain is counted. One that runs out of steps may have up to 50 meV left. The size correction (after Kumagai and Oba) uses a static permittivity of 6.9 to 8.7 by axis.", "Only the nearest neighbours are listed, so longer bonds may be left out.", "The remaining notes are on the crystal's structure and ground state.", "The gap in r²SCAN is typically 20 to 30% too narrow, by our tests."], "caution": "Some of these results are doubtful; see the notes after them.", "structure": {"cell": {"a": 6.986, "c": 16.975}, "sites": [["Ba", "6c", 0, 0, 0.216], ["Mg", "3a", 0, 0, 0], ["C", "18f", 0.0583, 0.2121, 0.5896], ["O", "18f", 0.0265, 0.7772, 0.0778], ["N", "18f", 0.0595, 0.219, 0.4101]], "relaxed_in": "r²SCAN", "starting_structure": "a measured one from the Crystallography Open Database"}, "values": {"host_band_gap_eV": 5.69, "stable_charges": [1, -1], "transition_levels": [{"charges": "+1/-1", "above_valence_band_eV": 3.96, "below_conduction_band_eV": 1.73}]}, "ground_state": {"method": "r²SCAN", "program": "our DFT code", "energy_above_hull_meV_per_atom": 2, "magnetic_order": "none"}, "notes_on_the_results": {"notes": ["VASP then ran HSE06 on three of the defect's structures and on the perfect cell, with the atoms held. Those are the states that were stable in r²SCAN or might become so, and the hybrid hasn't tested any other charge. The valence-band top is the perfect cell's highest level, moved by r²SCAN's step from its k-point to the true top, and the gap of 5.7 eV is HSE06's by our DFT code.", "As the Fermi level rises through the gap, the defect's charge goes from +1 to −1. (+1/−1) lies 3.96 eV above the valence-band top and 1.73 eV below the conduction-band bottom. It takes more than one electron at once (negative U), and there the charge 0 lies 0.22 eV higher.", "Counting from the valence-band top, the study from r²SCAN's energies, in the same gap, has (+1/−1) at 3.87 eV.", "At a charge of +1, it has 1 C at 1.39 Å, where O had 1 C at 1.29 Å. At a charge of −1, it has 1 Mg at 2.04 Å, 2 Ba at 2.42 to 2.51 Å and 1 C at 2.45 Å, where O had 1 C at 1.29 Å and 1 Mg at 2.12 Å, and lies 1.1 Å off the site.", "HSE06 often makes so wide a gap too narrow, by a few tenths of an eV or, in the widest, by over 2 eV, so levels may lie further from one edge or both than is given, and one just inside the true gap may be missed."], "on_the_method": {"known_error": "Twenty donors' levels were 0.13 eV from measured ones on average, but the eight deeper than 0.1 eV were 0.3 off and the worst 1.2."}}, "run_times": {"this_property": ["Our DFT code, r²SCAN single point (21 atoms, 50 k-points): 9 s on 4 vCPUs (AMD EPYC).", "Our DFT code, HSE06 single point with band energies (21 atoms, 3×3×3 k-mesh, bands at 2 k-points): 35 s on 16 vCPUs (AMD EPYC).", "Our DFT code, r²SCAN single point with band energies (21 atoms, 98 k-points, bands at 4 k-points): 12 s on 4 vCPUs (AMD EPYC).", "Our DFT code, r²SCAN DFPT Γ-point phonons, permittivity and Born charges with their ground state (21 atoms, 50 k-points, further k-points of its own for the field's response): 28 s on 16 vCPUs (AMD EPYC).", "pydefect, finite-size charge corrections, 12 runs: 2 to 3 s each on 4 vCPUs, summing to 34 s.", "Its runs, timed or not, include those on the perfect crystal, and the semilocal search for the defect's structures."]}}